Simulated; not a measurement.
{"material": "amorphous Hf₂Ta₂O₉ on monolayer MoS₂", "family": "amorphous insulators on monolayer channels", "design": {"channel": "MoS2", "host": "Ta", "guest": "Hf", "share": 0.5, "nitrogen": 0}, "what": "one periodic stack of amorphous Hf₂Ta₂O₉ and monolayer MoS₂, with two interfaces", "formula": "Hf16Mo12Ta16H8O76S24", "method": "A stack is periodic, with one perfect trigonal prismatic sheet of 12 formula units between the two faces of a film of the insulator. The film was melted and quenched alone by the learned potential PET-MAD, with every mass set to 25 u, and four hydrogens on each face, which extra anions balance (two H₂O in an oxide). Restraints kept it within 21 Å, the anions apart, and each hydrogen on an anion near its face. That potential, with D3's dispersion, laid the sheet on the film and set the stack's height. Then r²SCAN+rVV10 relaxed its atoms for up to about eight steps at Γ, and r²SCAN at one other k-point lined up the sheet and the film's middle by the potentials at their atoms. The insulator's edges are medians over 6 cells of the glass alone, which PET-MAD quenched and r²SCAN relaxed. They are from PBE0 with 1/ε∞ of exact exchange, in one snapshot of PET-MAD's zero-point and 300 K vibrations. The sheet is cut from the 2H crystal, as r²SCAN+rVV10 relaxes that. Its edges are the free sheet's in HSE06, each moved as spin–orbit coupling moves r²SCAN's. The code is our DFT code, but for the crystal, the spin–orbit shifts and the glass's ε∞, which are VASP's.", "check_against_measurements": {"summary": "This method failed its check, against 20 barriers for holes by photoemission on MoS₂ and WS₂ of one or more layers. A change of insulator was 1.31 eV off (root mean square), where 0.5 was allowed and predicting no change gives 1.28. The values were 1.0 eV off, and the worst, one each of TiO₂ and ZnO, 2.5 eV. Three changes of channel on silica were 0.95 eV off, against 0.57. Six conduction edges by internal photoemission were from 0.4 eV too low to 1.4 eV too high. These figures are from before hydrogen was tethered to the anions in the melt. The channel's gap, which the barrier for electrons subtracts, is unchecked, as are the density, the permittivity and the bonds.", "properties": {}}, "caveats": ["The barriers rest on the dipoles of the film's faces, which the potential and the assumed amount of hydrogen set, and the standard errors leave that out. The potential feels no long-range field, and nothing keeps a film unpolarised. So a stack's barriers are for the film's middle, between faces whose own can differ by 2 eV. An insulator that is grown on a sheet may meet it quite differently, and its screening of the sheet's gap isn't included.", "A stack has a gap if r²SCAN gives it over 0.3 eV at its one k-point. The others are averaged in, and the mean is unsound if they are the majority.", "By our own rule, a cell is partly crystallised if its cations' strongest Bragg peak is over half a perfect crystal's. Glassy ones have 0.15 to 0.4 of it, and some lie between.", "The hybrid's gaps of these glasses can miss those of real films by about 2 eV either way. Silica's is 9.9 eV against a measured 8.9 (Afanas'ev and Stesmans, 2000).", "The quick quench leaves defects in some films, such as molecules of water, or silicon with under four anions."], "against_photoemission": "This very pair wasn't compared. In the check's Hf₀.₆₄Al₀.₃₆O₁.₈₂ on multilayer MoS₂, the barrier for holes is 0.34 eV below one group's measured value. In the check's HfO₂ on multilayer MoS₂, the barrier for holes is 0.19 eV above the median of 2 series of measurements (whose values span 0.2 eV). This design may miss by another amount.", "this_stack": {"electron_barrier_ev": 1.52, "hole_barrier_ev": 2.27, "r2scan_gap_at_one_k_point_ev": 2.124}, "mean_of_all_stacks": {"electron_barrier_ev": 1.535, "hole_barrier_ev": 2.255, "percent_with_a_gap": 100.0}, "partly_crystallised": false, "strongest_bragg_peak_of_the_cations": 0.332, "closest_pair_across_without_hydrogen": {"atoms": "S–O", "angstrom": 2.92}, "hydrogens_on_no_anion": 0, "oxygens_with_two_or_more_hydrogens": 0, "quench_ps": 13.8, "structure_from_learned_potential": {"lattice_angstrom": [[11.0, 0.0, 0.0], [-5.5, 9.526, 0.0], [0.0, 0.0, 25.656]], "sites_fractional": [["Mo", 0.1665, 0.6842, 0.0535], ["S", 0.8335, 0.3509, 0.9928], ["S", 0.832, 0.3512, 0.114], ["Mo", 0.3325, 0.017, 0.0528], ["S", 0.9998, 0.6846, 0.9929], ["S", 0.9992, 0.6838, 0.1139], ["Mo", 0.1665, 0.1843, 0.0537], ["S", 0.8324, 0.8503, 0.9934], ["S", 0.8325, 0.8503, 0.1145], ["Mo", 0.3333, 0.5181, 0.0531], ["S", 0.9997, 0.1857, 0.9944], ["S", 0.9999, 0.1848, 0.1144], ["Mo", 0.4998, 0.8509, 0.0533], ["S", 0.1658, 0.5173, 0.9929], ["S", 0.1678, 0.5183, 0.1139], ["Mo", 0.4994, 0.351, 0.0527], ["S", 0.1651, 0.0173, 0.9929], ["S", 0.1666, 0.0174, 0.1138], ["Mo", 0.6658, 0.6839, 0.0537], ["S", 0.332, 0.3505, 0.9927], ["S", 0.3337, 0.352, 0.1136], ["Mo", 0.8325, 0.017, 0.054], ["S", 0.5002, 0.6848, 0.9927], ["S", 0.4991, 0.6852, 0.1138], ["Mo", 0.666, 0.1838, 0.0531], ["S", 0.3331, 0.8502, 0.9927], ["S", 0.3335, 0.8516, 0.1137], ["Mo", 0.8328, 0.5174, 0.0532], ["S", 0.4994, 0.1838, 0.9921], ["S", 0.4986, 0.1849, 0.1124], ["Mo", 0.9991, 0.8504, 0.0536], ["S", 0.6667, 0.5183, 0.9926], ["S", 0.6661, 0.5165, 0.1137], ["Mo", 0.9997, 0.3518, 0.0541], ["S", 0.6668, 0.0169, 0.9929], ["S", 0.6656, 0.0176, 0.114], ["O", 0.9727, 0.4924, 0.3275], ["Hf", 0.8136, 0.1985, 0.7408], ["O", 0.8076, 0.371, 0.7255], ["O", 0.9786, 0.1455, 0.5376], ["O", 0.7122, 0.0073, 0.2775], ["O", 0.0871, 0.1518, 0.7801], ["O", 0.4894, 0.5024, 0.5535], ["O", 0.6958, 0.8441, 0.8151], ["Ta", 0.2182, 0.7543, 0.4629], ["O", 0.6879, 0.2717, 0.6243], ["Hf", 0.5946, 0.5545, 0.3577], ["Ta", 0.9849, 0.1737, 0.3855], ["O", 0.8742, 0.5717, 0.8259], ["O", 0.3939, 0.5003, 0.3277], ["O", 0.0132, 0.5055, 0.6415], ["Hf", 0.1594, 0.4468, 0.6632], ["O", 0.6843, 0.6074, 0.4835], ["O", 0.419, 0.8481, 0.4703], ["O", 0.7735, 0.0556, 0.3939], ["O", 0.6083, 0.3705, 0.5257], ["O", 0.3068, 0.0913, 0.3466], ["O", 0.7502, 0.5199, 0.3793], ["O", 0.1577, 0.7985, 0.5258], ["O", 0.0005, 0.2919, 0.4445], ["O", 0.2, 0.3846, 0.2466], ["O", 0.0395, 0.2972, 0.3321], ["O", 0.2428, 0.6136, 0.3089], ["O", 0.6562, 0.5107, 0.6411], ["O", 0.4682, 0.5689, 0.4183], ["O", 0.9958, 0.7574, 0.6221], ["Hf", 0.0796, 0.6523, 0.5794], ["Ta", 0.8523, 0.9856, 0.5752], ["O", 0.472, 0.8052, 0.7761], ["O", 0.0982, 0.982, 0.7057], ["O", 0.7503, 0.7842, 0.6663], ["O", 0.4824, 0.3296, 0.4174], ["Hf", 0.606, 0.0021, 0.4496], ["O", 0.9224, 0.6541, 0.7129], ["O", 0.9784, 0.8932, 0.4497], ["O", 0.2712, 0.4056, 0.4978], ["O", 0.6442, 0.1306, 0.5108], ["O", 0.5168, 0.8137, 0.6777], ["O", 0.7416, 0.9373, 0.4904], ["O", 0.5036, 0.7516, 0.5562], ["O", 0.901, 0.3465, 0.5335], ["Hf", 0.381, 0.3859, 0.2604], ["O", 0.5757, 0.1499, 0.2164], ["O", 0.9437, 0.996, 0.3462], ["O", 0.65, 0.2223, 0.322], ["Hf", 0.6428, 0.7927, 0.7344], ["Hf", 0.3368, 0.5554, 0.5622], ["O", 0.221, 0.8921, 0.4217], ["O", 0.3385, 0.9284, 0.7017], ["O", 0.4597, 0.2628, 0.6915], ["Hf", 0.6987, 0.5807, 0.5648], ["O", 0.2352, 0.308, 0.6914], ["O", 0.5356, 0.1079, 0.4096], ["O", 0.8462, 0.0235, 0.7335], ["O", 0.0157, 0.6224, 0.4385], ["Ta", 0.9426, 0.6041, 0.3723], ["Hf", 0.8252, 0.4753, 0.6632], ["O", 0.5179, 0.5368, 0.218], ["O", 0.139, 0.1609, 0.408], ["Hf", 0.7287, 0.8908, 0.3359], ["Ta", 0.7127, 0.1735, 0.2647], ["Ta", 0.9332, 0.8242, 0.6774], ["O", 0.8408, 0.1601, 0.8164], ["Ta", 0.7143, 0.2925, 0.5505], ["O", 0.8162, 0.8003, 0.5525], ["O", 0.1592, 0.5615, 0.521], ["O", 0.4603, 0.0093, 0.6055], ["O", 0.545, 0.5861, 0.7354], ["O", 0.8931, 0.3079, 0.2456], ["O", 0.8466, 0.5224, 0.5728], ["Hf", 0.4969, 0.1132, 0.6739], ["O", 0.9338, 0.0333, 0.8883], ["Ta", 0.3129, 0.7782, 0.7435], ["O", 0.3639, 0.2116, 0.227], ["Ta", 0.4899, 0.2128, 0.3641], ["Ta", 0.3634, 0.6382, 0.3652], ["O", 0.0834, 0.5699, 0.2211], ["O", 0.2282, 0.5978, 0.7171], ["O", 0.164, 0.7571, 0.7873], ["Hf", 0.4687, 0.4439, 0.4747], ["O", 0.0123, 0.7829, 0.3453], ["Ta", 0.0673, 0.14, 0.7093], ["O", 0.5193, 0.8203, 0.3637], ["Ta", 0.0646, 0.3414, 0.5132], ["Hf", 0.1132, 0.9707, 0.3842], ["O", 0.5212, 0.3695, 0.3141], ["Ta", 0.0831, 0.4494, 0.2749], ["Ta", 0.7933, 0.8071, 0.4673], ["O", 0.1437, 0.3841, 0.5881], ["O", 0.7214, 0.7657, 0.4002], ["O", 0.2783, 0.7006, 0.6078], ["O", 0.6221, 0.0868, 0.72], ["Ta", 0.4829, 0.8522, 0.6108], ["O", 0.6996, 0.9896, 0.6002], ["O", 0.9876, 0.2679, 0.6929], ["O", 0.0143, 0.8802, 0.8373], ["O", 0.8645, 0.812, 0.7594], ["Hf", 0.4677, 0.4457, 0.6811], ["O", 0.6703, 0.704, 0.3042], ["O", 0.9669, 0.0184, 0.6344], ["O", 0.3723, 0.5298, 0.6388], ["O", 0.2411, 0.6176, 0.4174], ["Hf", 0.908, 0.9916, 0.8141], ["Ta", 0.9709, 0.7183, 0.7878], ["H", 0.5869, 0.6191, 0.237], ["H", 0.155, 0.6671, 0.2204], ["H", 0.4991, 0.1728, 0.2197], ["H", 0.2858, 0.1417, 0.2073], ["H", 0.044, 0.8908, 0.8731], ["H", 0.6228, 0.8533, 0.832], ["H", 0.8539, 0.2144, 0.8473], ["H", 0.9229, 0.0896, 0.9143]]}, "structure_after_r2scan": {"lattice_angstrom": [[11.0, 0.0, 0.0], [-5.5, 9.526, 0.0], [0.0, 0.0, 25.656]], "sites_fractional": [["Mo", 0.19, 0.7221, 0.0524], ["S", 0.8567, 0.389, 0.9915], ["S", 0.8558, 0.3886, 0.1135], ["Mo", 0.3565, 0.0556, 0.052], ["S", 0.0231, 0.7222, 0.9915], ["S", 0.023, 0.7214, 0.1134], ["Mo", 0.1898, 0.222, 0.0521], ["S", 0.8552, 0.8868, 0.9923], ["S", 0.8562, 0.8882, 0.1139], ["Mo", 0.3564, 0.5554, 0.0521], ["S", 0.0226, 0.2227, 0.9922], ["S", 0.0235, 0.2223, 0.1134], ["Mo", 0.5233, 0.8887, 0.0525], ["S", 0.1895, 0.5555, 0.9914], ["S", 0.191, 0.5556, 0.1131], ["Mo", 0.523, 0.3893, 0.0517], ["S", 0.1888, 0.0545, 0.9914], ["S", 0.1898, 0.0553, 0.113], ["Mo", 0.6894, 0.7215, 0.053], ["S", 0.3559, 0.3888, 0.9911], ["S", 0.356, 0.3883, 0.1128], ["Mo", 0.8563, 0.0547, 0.0527], ["S", 0.5237, 0.7224, 0.9917], ["S", 0.5223, 0.7217, 0.1135], ["Mo", 0.6899, 0.2223, 0.0522], ["S", 0.3568, 0.8886, 0.9915], ["S", 0.3566, 0.8893, 0.1133], ["Mo", 0.8562, 0.5552, 0.0523], ["S", 0.5233, 0.2221, 0.991], ["S", 0.523, 0.2238, 0.1119], ["Mo", 0.0225, 0.8881, 0.0526], ["S", 0.6903, 0.5565, 0.9914], ["S", 0.6895, 0.5543, 0.1133], ["Mo", 0.023, 0.3894, 0.0527], ["S", 0.6901, 0.055, 0.9915], ["S", 0.6904, 0.0558, 0.1133], ["O", 0.9616, 0.4757, 0.329], ["Hf", 0.8059, 0.1882, 0.7407], ["O", 0.7955, 0.3581, 0.7252], ["O", 0.9649, 0.1359, 0.5405], ["O", 0.7011, 0.9927, 0.2771], ["O", 0.0825, 0.1401, 0.7796], ["O", 0.4793, 0.4887, 0.5532], ["O", 0.6935, 0.8325, 0.8165], ["Ta", 0.2119, 0.7431, 0.4644], ["O", 0.6794, 0.2598, 0.6239], ["Hf", 0.5899, 0.5457, 0.3577], ["Ta", 0.9781, 0.1594, 0.3861], ["O", 0.8779, 0.5641, 0.825], ["O", 0.3923, 0.4951, 0.3258], ["O", 0.0032, 0.4928, 0.6424], ["Hf", 0.1518, 0.4374, 0.664], ["O", 0.6725, 0.5954, 0.4836], ["O", 0.4136, 0.838, 0.4709], ["O", 0.7658, 0.0422, 0.3944], ["O", 0.6003, 0.3601, 0.5257], ["O", 0.2972, 0.0752, 0.3462], ["O", 0.7409, 0.5063, 0.3814], ["O", 0.154, 0.7881, 0.5279], ["O", 0.9901, 0.274, 0.4458], ["O", 0.1932, 0.3728, 0.2474], ["O", 0.0397, 0.288, 0.3343], ["O", 0.2303, 0.5987, 0.3102], ["O", 0.6466, 0.5016, 0.6413], ["O", 0.4572, 0.5517, 0.4182], ["O", 0.9844, 0.7415, 0.6229], ["Hf", 0.0685, 0.6366, 0.5792], ["Ta", 0.8383, 0.9711, 0.576], ["O", 0.4704, 0.7986, 0.7783], ["O", 0.0916, 0.972, 0.704], ["O", 0.7404, 0.7746, 0.6667], ["O", 0.4703, 0.3102, 0.4189], ["Hf", 0.5999, 0.9931, 0.4503], ["O", 0.9135, 0.6428, 0.7135], ["O", 0.9665, 0.8758, 0.4498], ["O", 0.2602, 0.3912, 0.4979], ["O", 0.6388, 0.1216, 0.5109], ["O", 0.5, 0.7957, 0.6809], ["O", 0.7341, 0.927, 0.4924], ["O", 0.4923, 0.7396, 0.5578], ["O", 0.8954, 0.3434, 0.5319], ["Hf", 0.3756, 0.376, 0.26], ["O", 0.566, 0.1333, 0.2139], ["O", 0.9354, 0.9821, 0.3466], ["O", 0.6364, 0.2061, 0.3205], ["Hf", 0.6371, 0.7823, 0.7359], ["Hf", 0.3285, 0.5419, 0.5625], ["O", 0.2134, 0.8815, 0.4238], ["O", 0.3363, 0.9188, 0.7003], ["O", 0.4538, 0.2526, 0.6906], ["Hf", 0.6877, 0.5676, 0.5648], ["O", 0.2281, 0.2983, 0.6919], ["O", 0.5285, 0.0949, 0.4093], ["O", 0.8405, 0.0137, 0.7342], ["O", 0.0084, 0.6094, 0.4403], ["Ta", 0.9338, 0.5882, 0.374], ["Hf", 0.8172, 0.4671, 0.6642], ["O", 0.5135, 0.5265, 0.2179], ["O", 0.1304, 0.1441, 0.4096], ["Hf", 0.7207, 0.8796, 0.3354], ["Ta", 0.701, 0.1583, 0.2634], ["Ta", 0.9242, 0.8139, 0.6775], ["O", 0.8335, 0.1497, 0.8161], ["Ta", 0.708, 0.2842, 0.5505], ["O", 0.8056, 0.7869, 0.5531], ["O", 0.1535, 0.5508, 0.5212], ["O", 0.4513, 0.9952, 0.6045], ["O", 0.54, 0.5763, 0.7365], ["O", 0.8846, 0.2923, 0.2474], ["O", 0.8358, 0.5097, 0.5733], ["Hf", 0.4926, 0.1045, 0.6725], ["O", 0.9391, 0.0387, 0.8874], ["Ta", 0.3154, 0.7695, 0.7419], ["O", 0.3571, 0.2005, 0.2269], ["Ta", 0.4796, 0.1988, 0.364], ["Ta", 0.3543, 0.6248, 0.3651], ["O", 0.0748, 0.5562, 0.2219], ["O", 0.2249, 0.5853, 0.7184], ["O", 0.1644, 0.7521, 0.7845], ["Hf", 0.4573, 0.4278, 0.4746], ["O", 0.0044, 0.7665, 0.3467], ["Ta", 0.0601, 0.1294, 0.7089], ["O", 0.5091, 0.8051, 0.362], ["Ta", 0.0556, 0.3291, 0.514], ["Hf", 0.1045, 0.9553, 0.3846], ["O", 0.5119, 0.3574, 0.3153], ["Ta", 0.0736, 0.4346, 0.2753], ["Ta", 0.7821, 0.7943, 0.4678], ["O", 0.1352, 0.3744, 0.5887], ["O", 0.7077, 0.7548, 0.4012], ["O", 0.2655, 0.6836, 0.61], ["O", 0.6176, 0.0744, 0.7174], ["Ta", 0.4691, 0.8368, 0.613], ["O", 0.6869, 0.9731, 0.6032], ["O", 0.9808, 0.2588, 0.6939], ["O", 0.008, 0.8705, 0.8374], ["O", 0.8614, 0.804, 0.7585], ["Hf", 0.4597, 0.4351, 0.6825], ["O", 0.6714, 0.6947, 0.3048], ["O", 0.9556, 0.0064, 0.6352], ["O", 0.3662, 0.5177, 0.6388], ["O", 0.2356, 0.6076, 0.4188], ["Hf", 0.9044, 0.9853, 0.8148], ["Ta", 0.9713, 0.7118, 0.7874], ["H", 0.5872, 0.609, 0.2354], ["H", 0.1488, 0.6518, 0.2176], ["H", 0.4905, 0.1578, 0.2174], ["H", 0.2781, 0.1292, 0.2079], ["H", 0.0381, 0.88, 0.8732], ["H", 0.6185, 0.8369, 0.8343], ["H", 0.8378, 0.1958, 0.8484], ["H", 0.9567, 0.1095, 0.9129]]}, "definitions": "The barrier for holes is the channel's valence edge less the insulator's, and that for electrons is the insulator's conduction edge less the channel's. By our own rule, the glass's valence edge passes over one filled level for every 20 anions, which in oxides usually puts it 0.2 to 0.7 eV under the highest, and with nitrogen can put it further. Its conduction edge passes over up to as many empty levels that are spread over fewer than ten atoms.", "run_times": ["r²SCAN and HSE06 on the channel in our DFT code, 2 runs (3 to 12 atoms): 8 to 30 s each on 16 vCPUs (AMD EPYC, Intel Xeon).", "melt, quench and vibrations of the glass with PET-MAD, 6 runs (104 atoms): 1,534 to 1,599 s each on 4 vCPUs (AMD EPYC).", "r²SCAN relaxation of the glass in our DFT code, 6 runs (104 atoms): 231 to 659 s each on 16 vCPUs (AMD EPYC, Intel Xeon).", "levels of the glass in our DFT code, once with HSE06 and twice with dielectric-dependent PBE0, 6 runs (104 atoms): 315 to 992 s each on 16 vCPUs (AMD EPYC, Intel Xeon).", "melt and quench of the film with PET-MAD, 16 runs (116 atoms): 1,601 to 2,113 s each on 4 vCPUs (AMD EPYC).", "relaxation of the sheet on the film with PET-MAD and D3, 16 runs (152 atoms): 332 to 629 s each on 4 vCPUs (AMD EPYC).", "r²SCAN+rVV10 relaxation of the stack in our DFT code, 16 runs (152 atoms): 73 to 117 s each on 16 vCPUs (AMD EPYC)."]}